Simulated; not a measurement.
{"formula": "RbNiRu2O8", "space_group": "C2/m", "property": "altermagnetism and spin splitting", "method": {"name": "r²SCAN+U (U = 2.4 eV on Ni)", "program": "dft", "known_error": "Its classing of a given order agreed with a second analysis for all 137 antiferromagnets in our tests, so it is as sure as the calculated order and structure."}, "notes": ["These values belong to the calculated collinear order, which may well not be the real one, and another order would have others.", "The remaining notes are on the crystal's structure and ground state.", "r²SCAN+U can choose the wrong magnetic order, or give one to a crystal that really has none."], "caution": "The crystal's structure or ground state is in some doubt; see the notes after the results.", "structure": {"cell": {"a": 8.3, "b": 5.732, "c": 8.131, "beta": 98.37}, "sites": [["Rb", "2a", 0, 0, 0], ["Ni", "2c", 0, 0, 0.5], ["Ru", "4i", 0.3912, 0, 0.6987], ["O", "4i", 0.2401, 0, 0.5238], ["O", "4i", 0.3217, 0, 0.8886], ["O", "8j", -0.0058, 0.2454, 0.3173]], "relaxed_in": "r²SCAN+U (U = 2.4 eV on Ni)", "starting_structure": "a calculated one from the Alexandria database"}, "values": {"is_altermagnet": false, "largest_spin_moment_within_a_sphere_μB": 1.57}, "ground_state": {"method": "r²SCAN+U", "program": "dft", "energy_above_hull_meV_per_atom": 61, "magnetic_order": "antiferromagnetic", "kind_of_order_is_decided_in_this_method": false}, "notes_on_the_results": {"notes": ["In the calculated order, spins are opposed in all of the Ni–Ru pairs at 3.41 Å and in all at 3.47 Å. The real crystal's pattern can be another.", "It isn't an altermagnet, since a translation takes one spin's atoms to the other's, which makes the two spins' bands the same at every k-point. None of the orders that were searched is one.", "The remaining notes are on the crystal's structure and ground state.", "The magnetic order is undecided, since the lowest states are too close to rank with confidence.", "The crystal comes out as a metal with its U, which suits insulators: a U favours moments, and an order of charges or orbitals that would open a gap can be missed.", "The ground state leaves out spin–orbit coupling, which is strong on Ru, and can change or remove the moments, and with them the order and any gap."]}}